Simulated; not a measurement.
{"formula": "BaMg9Ga3", "space_group": "C2/m", "property": "electric field gradients and quadrupole couplings", "method": {"name": "r²SCAN", "program": "dft", "known_error": "In our tests on 74 crystals, 83 quadrupole couplings of various elements lay typically 10% from the measured ones, and within 25% four times in five, though small ones can be far off."}, "notes": ["The gradients are for atoms at rest. Vzz is the tensor's principal value of largest size. A coupling is the size of eQVzz/h, for the isotope's tabulated quadrupole moment Q (Stone, IAEA, INDC(NDS)-0833, 2021). A site's number counts its element's sites in the structure's order."], "caution": "Some of these results are doubtful; see the notes after them.", "values": {"sites": {"Ba": {"Vzz_1e21_V_per_m2": -3.35, "asymmetry": 0.06, "isotope": "137Ba", "quadrupole_coupling_size_MHz": 19.1, "highest_NQR_line_MHz": 9.55}, "Mg1": {"Vzz_1e21_V_per_m2": 0.07, "asymmetry": 1.0, "isotope": "25Mg", "quadrupole_coupling_size_MHz": 0.318, "highest_NQR_line_MHz": 0.084}, "Mg2": {"Vzz_1e21_V_per_m2": 0.53, "asymmetry": 0.76, "isotope": "25Mg", "quadrupole_coupling_size_MHz": 2.57, "highest_NQR_line_MHz": 0.708}, "Mg3": {"Vzz_1e21_V_per_m2": 0.32, "asymmetry": 0.49, "isotope": "25Mg", "quadrupole_coupling_size_MHz": 1.54, "highest_NQR_line_MHz": 0.443}, "Ga1": {"Vzz_1e21_V_per_m2": -1.81, "asymmetry": 0.76, "Vzz_axis": "at 77° to its shortest bond (to Mg)", "isotope": "69Ga", "quadrupole_coupling_size_MHz": 7.49, "highest_NQR_line_MHz": 4.09}, "Ga2": {"Vzz_1e21_V_per_m2": -3.52, "asymmetry": 0.95, "Vzz_axis": "at 31° to its shortest bond (to Mg)", "isotope": "69Ga", "quadrupole_coupling_size_MHz": 14.6, "highest_NQR_line_MHz": 8.3}}}, "structure": {"cell": {"a": 5.779, "b": 14.279, "c": 7.676, "beta": 112.03}, "sites": [["Ba", "2a", 0, 0, 0], ["Mg", "2c", 0, 0, 0.5], ["Mg", "8j", 0.1028, 0.3867, 0.2165], ["Mg", "8j", 0.1737, 0.179, 0.3486], ["Ga", "2d", 0, 0.5, 0.5], ["Ga", "4e", 0.25, 0.25, 0]], "relaxed_in": "r²SCAN", "starting_structure": "a calculated one from the Alexandria database"}, "ground_state": {"method": "r²SCAN", "program": "dft", "energy_above_hull_meV_per_atom": 44, "magnetic_order": "none"}, "notes_on_the_results": {"notes": ["At Ga1, a coarser mesh of k-points changes the gradient by 7%.", "By Löwdin's projections, Ga1's p orbital along the axis of Vzz holds 1.14 electrons, and the two across it 1.17 each on average; Ga2's p orbital along the axis of Vzz holds 1.17 electrons, and the two across it 1.01 each on average. These counts move charge from anions to cations, so they compare only between sites with like neighbours, and to about 0.03 electron. In our tests an imbalance of under 0.2 electron followed the gradient poorly.", "At Ba, Mg1, Mg2 and Mg3, a coarser mesh of k-points may change the gradient by up to a quarter, or by 0.04 × 10²¹ V/m² where it is small.", "Where the asymmetry is near 1, Vzz's sign and axis say little."]}, "run_times": {"this_property": ["r²SCAN single point with electric field gradients, 2 runs (13 atoms): 11 s (375 k-points) and 27 s (756 k-points) on 16 vCPUs (AMD EPYC).", "r²SCAN single point (13 atoms, 375 k-points): 21 s on 16 vCPUs (AMD EPYC).", "Together these used 16 vCPU-minutes."]}}